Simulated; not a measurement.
{"formula": "AgAuSe", "space_group": "Cc", "property": "band gap", "method": {"name": "HSE06, without phonons or spin–orbit coupling, but for the values that name the coupling", "program": "dft", "known_error": "In our tests on 80 compounds of Cu or Ag, HSE06 missed the measured gap by 0.35 eV on average, and was usually too narrow."}, "notes": ["HSE06's band edges were sought on its k-mesh, at points where the ground state's bands lie at or near their edges, and where its own levels pointed to a narrower gap. So a place that symmetry doesn't fix is usually taken from those bands, and is only rough.", "The change that spin–orbit coupling makes to the gap is from HSE06 made self-consistent with it.", "Coordinates of k are in the reciprocal axes of the conventional cell."], "values": {"band_gap_eV": 1.76, "gap_type": "indirect", "valence_top_at": "near k = (0.35, 0.16, 0.19)", "conduction_bottom_at": "near k = (0.03, 0.12, 0)", "least_direct_gap_eV": 2.04, "least_direct_gap_at": "near k = (0.12, 0.12, 0)", "band_gap_with_spin_orbit_eV": 1.69, "least_direct_gap_with_spin_orbit_eV": 1.97}, "structure": {"cell": {"a": 8.427, "b": 5.039, "c": 7.043, "beta": 97.39}, "sites": [["Ag", "4a", 0, 0.2031, 0], ["Au", "4a", 0.198, 0.4975, 0.285], ["Se", "4a", 0.2122, 0.1683, 0.5394]], "relaxed_in": "r²SCAN+rVV10", "starting_structure": "a calculated one from the Alexandria database"}, "ground_state": {"method": "r²SCAN+rVV10", "program": "dft", "energy_above_hull_meV_per_atom": 78, "band_gap_eV": 1.23, "band_gap_with_spin_orbit_eV": 1.15, "magnetic_order": "none"}, "notes_on_the_results": {"notes": ["The remaining notes are on the crystal's structure and ground state.", "Another structure of this formula, one from Alexandria in space group C2/m, lies 57 meV per atom below the crystal."]}, "run_times": {"this_property": ["HSE06 single point with band energies, 2 runs (6 atoms): 13 s (30 k-points, bands at 3 k-points) and 34 s (147 k-points, bands at 9 k-points) on 16 vCPUs (AMD EPYC).", "HSE06+SOC single point with band energies (6 atoms, 30 k-points, bands at 3 k-points): 91 s on 16 vCPUs (AMD EPYC).", "Together these used 37 vCPU-minutes."]}}